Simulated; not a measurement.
{"formula": "AlSb", "space_group": "F-43m", "property": "a dopant's or impurity's charge states, levels and formation energy", "of": {"defect": "Cl on Sb's site"}, "series": ["Guests on Sb's site in AlSb (F-43m)", "Cl on Sb's site in different crystals"], "results": {"r²SCAN+rVV10": {"method": {"name": "r²SCAN+rVV10 supercell at one k-point, searched from several starting structures in PBEsol, corrected for its size, and set against HSE06's band edges, with the energies of the states that are stable or nearly so from a larger supercell of 128 atoms at four k-points", "program": "VASP 6.6.1 for the supercells and the alignment of the band edges, and our DFT code for the host's permittivities, gap in HSE06 and competing phases, with our own scripts for the search, the relaxations and the size correction", "known_error": "As it's run here, against 16 measured levels of s and p elements on a site (12 in Si or Ge), this method was 0.09 eV off on average, or 7% of the gap (34% at worst), where guessing mid-gap is 31% off. That passed our mark. It gave no value for 2 more. The tests of the method as it's run here weren't blind: the calculation, and our rules for which values count, were refined after results on those cases had been seen, though nothing was fitted to them. Formation energies were checked only for 8 interstitial 3d metals in Si, and were 0.43 eV (16%) from measured ones on average, and mostly too low.", "formation_energies": "They are VASP's, all raised by 0.01 eV, which is our DFT code's difference from it on single points at a charge of 0, each with its own elements. That is because VASP's PAW files here are lighter."}, "values": {"host_band_gap_in_HSE06_eV": 1.76, "stable_charges": [2, 0, -2], "transition_levels": [{"charges": "+2/0", "above_valence_band_eV": 0.72, "below_conduction_band_eV": 1.03}, {"charges": "0/-2", "above_valence_band_eV": 1.56, "below_conduction_band_eV": 0.2}], "formation_energy_with_fermi_level_at_valence_band_top_eV": {"+2": 1.29, "+1": 2.18, "0": 2.74, "-1": 4.44, "-2": 5.85, "-3": 8.02}, "formation_energy_with_fermi_level_in_mid_gap_eV": 2.74, "growth_for_these_energies": {"favours_the_defect": "most", "chemical_potentials_from_elements_at_0_K_eV": {"Cl": -2.47, "Sb": -0.48}, "in_equilibrium_with": ["elemental Al", "solid AlCl₃ from the Materials Project"]}, "capture_of_a_carrier": {"check_of_the_relaxation_energy": {"method": "r²SCAN+rVV10 in VASP, on its own structures, corrected for each cell's size", "in_the_first_supercell_at_one_k_point_eV": 0.24, "in_128_atoms_with_four_k_points_eV": 0.25}, "charge_before": 1, "captures": "hole", "zero_phonon_line_eV": 0.89, "relaxation_energy_eV": 0.24, "mean_phonon_energy_meV": 24, "huang_rhys_factor": 10.2, "emission_peak_if_radiative_eV": 0.65, "emission_width_at_300_K_eV": 0.27}}, "bader_charges": {"method": "Bader's partition of r²SCAN+rVV10's density in our DFT code, on VASP's structures and spins, in units of e. They are usually much smaller than formal charges.", "by_the_cell's_charge": {"+2": {"guest": -0.91, "atom_that_it_replaces": -1.84, "nearest_neighbours": [{"element": "Al", "count": 2, "mean_charge": 1.91, "in_the_perfect_crystal": 1.84}]}, "0": {"guest": -0.96, "atom_that_it_replaces": -1.84, "nearest_neighbours": [{"element": "Al", "count": 2, "mean_charge": 1.92, "in_the_perfect_crystal": 1.84}]}, "−2": {"guest": -0.94, "atom_that_it_replaces": -1.84, "nearest_neighbours": [{"element": "Al", "count": 1, "mean_charge": 1.95, "in_the_perfect_crystal": 1.84}]}}}, "second_code": {"method": "Our DFT code repeated the stable states in r²SCAN+rVV10 as single points on VASP's structures and spins, with its own PAW files and its own energies of the elements. It then searched each for a lower electronic state, with the spin free and the atoms held. The structures, the band edges, any change in a larger supercell and any hydrogen-like estimate are taken from the first calculation, so those aren't checked.", "levels_above_valence_band": {"(+2/0)": {"VASP_eV": 0.72, "dft_eV": 0.76, "difference_as_percent_of_the_gap": 2.1}, "(0/−2)": {"VASP_eV": 1.56, "dft_eV": 1.58, "difference_as_percent_of_the_gap": 1.4}}, "formation_energy_from_the_elements_in_mid_gap": {"VASP_eV": 0.73, "dft_eV": 0.74, "difference_as_percent": 1.5}, "search_by_charge": {"+2": "It found no state more than 0.05 eV lower.", "0": "It found no state more than 0.05 eV lower.", "−2": "It found no state more than 0.05 eV lower."}}, "g0w0": {"method": "Our DFT code ran G₀W₀ from r²SCAN, without spin–orbit coupling, on the host's own cell, with a k-mesh of 4×4×4, and on the defect's closed shells, with the supercell's 54 sites and one k-point. A closed shell's quasiparticle gives the level with the atoms held, and our own code corrects that for the cell's size, taking its charge as a point. VASP's energy of the relaxation that follows is added where an electron leaves, and subtracted where one arrives. A level that takes several electrons at once is the mean of its steps. These levels weren't converged in the cell's size or checked against measurements, and a d or f level can depend strongly on the functional from which G₀W₀ starts.", "host's_gap_eV": 1.95, "levels": {"(0/−2)": {"r²SCAN+rVV10's_level_as_percent_of_HSE06's_gap": 89, "G₀W₀'s_level_above_its_valence_band_eV": 1.68, "as_percent_of_its_gap": 86, "steps": [{"from_charge": 0, "to_charge": -1, "G₀W₀'s_level_with_the_atoms_held_eV": 2.1, "r²SCAN+rVV10's_relaxation_energy_eV": 0.16, "further_fall_to_the_orientation_as_found_eV": 0.27, "note": "That relaxation is to the final state as relaxed again from its copy nearest the initial structure. The further fall is probably an artefact of this supercell and its k-point. It enters the level as a relaxation does, since the larger supercell's change counts from the orientation as found.", "change_in_a_larger_supercell_eV": 0.23}, {"from_charge": -2, "to_charge": -1, "G₀W₀'s_level_with_the_atoms_held_eV": 0.82, "r²SCAN+rVV10's_relaxation_energy_eV": 0.36, "further_fall_to_the_orientation_as_found_eV": 0.18, "note": "That relaxation is to the final state as relaxed again from its copy nearest the initial structure. The further fall is probably an artefact of this supercell and its k-point. It enters the level as a relaxation does, since the larger supercell's change counts from the orientation as found.", "change_in_a_larger_supercell_eV": 0.09}]}}}}, "HSE06": {"method": {"name": "HSE06 supercell at one k-point, with the atoms relaxed from where r²SCAN+rVV10 left them after a search in PBEsol, and corrected for its size, with r²SCAN+rVV10's changes of energy in a larger supercell of 128 atoms at four k-points", "program": "Our DFT code, after the semilocal runs in VASP 6.6.1, with our own scripts for the search, the relaxations and the size correction", "known_error": "As it's run here, against 18 measured levels of s and p elements on a site (13 in Si or Ge), this method was 0.08 eV off on average, or 9% of the gap (36% at worst), and mostly too high, where guessing mid-gap is 32% off. That passed our mark. The tests of the method as it's run here weren't blind: the calculation, and our rules for which values count, were refined after results on those cases had been seen, though nothing was fitted to them."}, "values": {"host_band_gap_eV": 1.76, "stable_charges": [2, 0, -2], "transition_levels": [{"charges": "+2/0", "above_valence_band_eV": 0.73, "below_conduction_band_eV": 1.02}, {"charges": "0/-2", "above_valence_band_eV": 1.52, "below_conduction_band_eV": 0.24}]}}, "DD-RSH-CAM": {"method": {"name": "DD-RSH-CAM supercell at one k-point, with the atoms relaxed from where r²SCAN+rVV10 left them after a search in PBEsol, and corrected for its size, with r²SCAN+rVV10's changes of energy in a larger supercell of 128 atoms at four k-points", "program": "Our DFT code, after the semilocal runs in VASP 6.6.1, with our own scripts for the search, the relaxations and the size correction", "known_error": "As it's run here, against 16 measured levels of s and p elements on a site (13 in Si or Ge), this method was 0.10 eV off on average, or 10% of the gap (42% at worst), and mostly too high, where guessing mid-gap is 31% off. That passed our mark. It gave no value for 2 more. The tests of the method as it's run here weren't blind: the calculation, and our rules for which values count, were refined after results on those cases had been seen, though nothing was fitted to them."}, "values": {"host_band_gap_eV": 1.79, "stable_charges": [2, 0, -2], "transition_levels": [{"charges": "+2/0", "above_valence_band_eV": 0.72, "below_conduction_band_eV": 1.07}, {"charges": "0/-2", "above_valence_band_eV": 1.52, "below_conduction_band_eV": 0.27}]}}}, "formation_energy_from_the_elements_in_mid_gap": {"about": "The guest comes from its element at 0 K, and any atom that it replaces returns to its own, so no compound limits their chemical potentials. The Fermi level is in the middle of HSE06's gap, and each method has its own lowest charge there. The elements have r²SCAN's structures and magnetic orders in each method, but for weak moments and moves worth under 0.05 eV, and any change that r²SCAN found in a larger supercell is added in each. Unless it's noted otherwise, the r²SCAN and rev-vdW-DF2 values are VASP's, shifted by our DFT code's difference from it on single points in r²SCAN. The HSE06 value comes from the same code and supercells as its levels, with no dispersion forces. The rev-vdW-DF2 value comes from single points in VASP on r²SCAN's structures and spins, at each charge within 0.5 eV of the lowest in r²SCAN. HSE06's and rev-vdW-DF2's formation energies haven't been checked against measurements.", "r²SCAN+rVV10": {"program": "VASP, shifted towards our DFT code", "charge": 0, "energy_eV": 0.74}, "HSE06": {"program": "our DFT code", "charge": 0, "energy_eV": 1.06, "by_charge_with_fermi_level_at_valence_band_top_eV": {"+2": -0.4, "0": 1.06, "−2": 4.09}}, "rev-vdW-DF2": {"program": "VASP, shifted towards our DFT code", "charge": 0, "energy_eV": 0.31}, "agreement": {"on_the_sign": "they agree", "spread_eV": 0.75, "spread_as_percent_of_the_mean_size": 107}}, "explaining_quantities": {"about": "These are for the first supercell, and the charges that came out stable, except those whose energy is only an estimate. Each functional relaxes from the last one's structure, and stops once it's predicted to gain under 8 meV more (16 in r²SCAN, after its first step), so distances may be a few hundredths of an Å off its own minimum, or still the last one's. One k-point can split bonds that should be equal, by as much as 6% for a soft centre in a narrow gap, and so a splitting of that size doesn't show a real distortion. A guest's move off its site may be false too. Orbitals are Kohn–Sham ones at the supercell's one k-point, which misses the band edges, and count from that functional's own valence-band top with no correction for the cell's charge, so they aren't transition levels. The nearest atoms needn't all be bonded.", "host_band_edges_on_r²SCAN+rVV10's_structure_with_the_mean_potentials_aligned": {"r²SCAN+rVV10": {"valence_band_top_eV": 0.0, "conduction_band_bottom_eV": 1.42}, "HSE06": {"valence_band_top_eV": -0.26, "conduction_band_bottom_eV": 1.49}}, "host_static_permittivity_in_r²SCAN_principal_values": [11.5, 11.5, 11.5], "r²SCAN+rVV10": {"moments_and_shares": "within VASP's atomic spheres", "nearest_atoms_of_the_replaced_atom_Å": {"Al": [2.67, 2.67, 2.67, 2.67]}, "by_charge": {"+2": {"no_atom_moved_in_this_functional": true, "nearest_atoms_Å": {"Al": [2.41, 2.54, 3.24, 3.5]}, "guest_off_its_site_Å": 0.4, "largest_move_of_a_host_atom_Å": 0.52, "the_cell's_moment_μB": 0, "highest_filled_orbital": {"eV": -0.23, "percent_on_the_guest": 1}, "lowest_empty_orbital": {"eV": 1.07, "percent_on_the_guest": 11}}, "0": {"nearest_atoms_Å": {"Al": [2.39, 2.39, 3.17, 3.18]}, "guest_off_its_site_Å": 1.09, "largest_move_of_a_host_atom_Å": 0.77, "the_cell's_moment_μB": 0, "highest_filled_orbital": {"eV": -0.15, "percent_on_the_guest": 1}, "lowest_empty_orbital": {"eV": 1.55, "percent_on_the_guest": 3}}, "-2": {"nearest_atoms_Å": {"Al": [2.18, 2.91, 2.97, 2.97]}, "guest_off_its_site_Å": 1.5, "largest_move_of_a_host_atom_Å": 1.56, "the_cell's_moment_μB": 0, "highest_filled_orbital": {"eV": 0.22, "percent_on_the_guest": 5}, "lowest_empty_orbital": {"eV": 1.44, "percent_on_the_guest": 1}}}}, "HSE06": {"moments_and_shares": "Hirshfeld's and Voronoi's, in our DFT code", "nearest_atoms_of_the_replaced_atom_Å": {"Al": [2.67, 2.67, 2.67, 2.67]}, "by_charge": {"+2": {"nearest_atoms_Å": {"Al": [2.42, 2.54, 3.3, 3.52]}, "guest_off_its_site_Å": 0.42, "largest_move_of_a_host_atom_Å": 0.54, "the_cell's_moment_μB": 0, "highest_filled_orbital": {"eV": -0.28, "percent_on_the_guest": 0}, "lowest_empty_orbital": {"eV": 1.46, "percent_on_the_guest": 8}}, "0": {"nearest_atoms_Å": {"Al": [2.39, 2.4, 3.18, 3.19]}, "guest_off_its_site_Å": 1.1, "largest_move_of_a_host_atom_Å": 0.77, "the_cell's_moment_μB": 0, "highest_filled_orbital": {"eV": -0.19, "percent_on_the_guest": 1}, "lowest_empty_orbital": {"eV": 1.88, "percent_on_the_guest": 3}}, "-2": {"nearest_atoms_Å": {"Al": [2.18, 2.92, 2.97, 2.98]}, "guest_off_its_site_Å": 1.49, "largest_move_of_a_host_atom_Å": 1.57, "the_cell's_moment_μB": 0, "highest_filled_orbital": {"eV": 0.18, "percent_on_the_guest": 4}, "lowest_empty_orbital": {"eV": 1.75, "percent_on_the_guest": 3}}}}, "DD-RSH-CAM": {"moments_and_shares": "Hirshfeld's and Voronoi's, in our DFT code", "nearest_atoms_of_the_replaced_atom_Å": {"Al": [2.67, 2.67, 2.67, 2.67]}, "by_charge": {"+2": {"nearest_atoms_Å": {"Al": [2.42, 2.53, 3.28, 3.5]}, "guest_off_its_site_Å": 0.41, "largest_move_of_a_host_atom_Å": 0.53, "the_cell's_moment_μB": 0, "highest_filled_orbital": {"eV": -0.28, "percent_on_the_guest": 0}, "lowest_empty_orbital": {"eV": 1.49, "percent_on_the_guest": 8}}, "0": {"nearest_atoms_Å": {"Al": [2.39, 2.39, 3.17, 3.18]}, "guest_off_its_site_Å": 1.1, "largest_move_of_a_host_atom_Å": 0.76, "the_cell's_moment_μB": 0, "highest_filled_orbital": {"eV": -0.19, "percent_on_the_guest": 1}, "lowest_empty_orbital": {"eV": 1.91, "percent_on_the_guest": 2}}, "-2": {"nearest_atoms_Å": {"Al": [2.17, 2.92, 2.97, 2.97]}, "guest_off_its_site_Å": 1.49, "largest_move_of_a_host_atom_Å": 1.56, "the_cell's_moment_μB": 0, "highest_filled_orbital": {"eV": 0.18, "percent_on_the_guest": 4}, "lowest_empty_orbital": {"eV": 1.8, "percent_on_the_guest": 3}}}}}, "structure": {"host": {"relaxed_in": "r²SCAN+rVV10", "relaxed_by": "our DFT code", "cell": {"a": 6.158}, "sites": [["Al", "4a", 0, 0, 0], ["Sb", "4c", 0.25, 0.25, 0.25]], "starting_structure": "a measured one from the Crystallography Open Database"}, "defect_in_r²SCAN+rVV10": {"supercell_vectors_Å": [[9.237, 0.0, -9.237], [0.0, 9.237, -9.237], [9.237, 9.237, 0.0]], "the_16_nearest_atoms_from_the_guest_by_charge_Å": {"+2": [["Al", -1.52, -1.22, -1.42], ["Al", 1.51, -1.24, 1.62], ["Al", 1.73, 2.17, -1.67], ["Al", -1.86, 2.25, 1.93], ["Sb", 0.01, -2.7, -2.98], ["Sb", 3.03, -2.7, 0.03], ["Sb", -3.09, -2.68, 0.14], ["Sb", -0.09, -2.69, 3.15], ["Sb", -3.07, 0.37, -2.94], ["Sb", 3.06, 0.34, -3.01], ["Sb", 3.01, 0.38, 3.13], ["Sb", -3.15, 0.35, 3.2], ["Sb", -0.1, 3.5, -3.03], ["Sb", 3.08, 3.5, 0.15], ["Sb", -3.17, 3.51, 0.03], ["Sb", 0.03, 3.52, 3.23]], "0": [["Al", 1.59, -0.79, 1.6], ["Al", -1.6, -0.78, -1.6], ["Al", 1.0, 2.83, -1.03], ["Al", -1.04, 2.83, 1.02], ["Sb", 3.14, -2.11, -0.05], ["Sb", -0.06, -2.11, 3.15], ["Sb", 0.03, -2.11, -3.15], ["Sb", -3.16, -2.11, 0.04], ["Sb", 2.82, 1.28, -2.85], ["Sb", -2.86, 1.28, 2.83], ["Al", 1.55, -3.63, -1.57], ["Al", -1.57, -3.63, 1.56], ["Sb", 3.0, 1.03, 3.0], ["Sb", -3.01, 1.04, -3.0], ["Al", 4.5, -0.36, -1.56], ["Al", -1.57, -0.36, 4.51]], "-2": [["Al", 0.9, 1.79, -0.86], ["Al", -2.67, -1.16, -0.09], ["Al", 0.16, -1.13, 2.74], ["Al", -2.07, 0.23, 2.12], ["Sb", 2.36, 0.12, -2.31], ["Sb", -1.14, -2.82, -1.86], ["Sb", 1.92, -2.82, 1.2], ["Al", 0.5, -1.45, -3.48], ["Al", 3.54, -1.44, -0.44], ["Sb", -1.02, 3.17, -2.04], ["Sb", 2.08, 3.15, 1.08], ["Al", 0.47, -4.4, -0.41], ["Sb", -4.15, 0.09, -1.96], ["Al", -2.58, 1.59, -3.52], ["Sb", 2.04, 0.09, 4.22], ["Al", 3.59, 1.59, 2.64]]}}}, "notes": {"on all the methods": ["Charges from +2 to −4 were calculated, in a supercell of 54 atoms whose images lie 13.1 Å apart. There, at one mean-value k-point, away from Γ, VASP relaxed 104 defect structures with PBEsol, and then, with r²SCAN+rVV10, the best at each charge that the defect held. A relaxation stops, often at its first step in the second functional, once it is predicted to gain under 4 meV more in the first or 8 meV in the second (16 after its first step), and that gain is counted. One that runs out of steps may have up to 50 meV left. The size correction (after Kumagai and Oba) uses a static permittivity of 11.5. Of the structures in PBEsol, 64 began from random distortions, at charges of +2, +1, 0, −1, −2 and −3, and one of these came to no usable end. Where PBEsol left other forms near the best there, the lowest few were relaxed in r²SCAN+rVV10 too. Last, eight in PBEsol began from the best structure of a nearby charge. That stage, with its finds carried to nearby charges, lowered the first supercell's own state by 0.26 eV at −1. Since the first supercell's size can decide between close structures, one more of them, at a charge of −2, was relaxed in r²SCAN+rVV10 in a larger one too. No clearly lower state came of that.", "That near the conduction-band bottom, and at so high a charge, (0/−2) may not lie in the gap at all, given the error of the correction for the cell's size.", "Only the nearest neighbours are listed, so longer bonds may be left out.", "Every value leaves out spin–orbit coupling, which in r²SCAN+rVV10 narrows the host's gap by 0.21 eV (14%).", "The host was relaxed with its symmetry kept. On a coarser k-mesh that both codes took, VASP's gap with the supercell's PAW files differs from our DFT code's in HSE06 by +0.052 eV (+3.0%), and in DD-RSH-CAM by +0.204 eV (+11.4%). The conduction-band bottom is set by our DFT code's gap, so depths below it from VASP's cells would change by as much against VASP's own.", "DD-RSH-CAM's share of exact exchange comes from the electronic permittivity in r²SCAN, and wasn't made self-consistent. Fitted to the screening in the random-phase approximation on r²SCAN's bands, its inverse range is 1.14 Å⁻¹.", "The search can still miss a lower structure. In 91 settled defects of a random sample, twelve further random starting structures at each charge that they held lowered the least energy at some Fermi level by over 0.1 eV in 11, in r²SCAN's first supercell. The median of those falls was 0.4 eV (17% of the gap), and the largest 1.9 eV. Counting unstable charges too, 27 of 424 states fell by over 0.1 eV. This record's values include no such further random structures.", "At a charge of −1, the stage with random starts replaced the search's earlier state, for a gain of under 0.5 eV. That earlier state didn't go on to any larger supercell or hybrid, where it could be the lower. ", "To scale any error here, 0.1 eV is 5.7% of this crystal's gap in HSE06. The tests and other runs of ours that the methods' notes cite mostly used earlier builds of the programs."], "on r²SCAN+rVV10": ["Aligned by the mean electrostatic potential, HSE06's valence-band top lies 0.26 eV below r²SCAN+rVV10's, and its conduction-band bottom 0.07 eV above r²SCAN+rVV10's, whose gap is 1.42 eV with the supercell's settings. Unless it is said below, a deep level stays put while those edges move, so its depth changes by that edge's shift.", "With r²SCAN+rVV10, VASP also relaxed the states that are stable or nearly so in a larger supercell, of 128 atoms whose images lie 17.4 Å apart, and corrected them likewise. That changed their energies by +0.03 eV at +2, +0.14 eV at +1, −0.02 eV at 0, +0.21 eV at −1, +0.30 eV at −2 and +0.41 eV at −3. In that cell they and the perfect crystal were last relaxed with four k-points in place of one, which by itself changed their energies by up to 0.18 eV. The results include those changes, while the structures and the relaxation that follows a capture are the first cell's. Any other charge takes the change of the nearest one that was repeated. Counting from the valence-band top, the first cell alone gave (+2/0) at 0.75 eV; (0/−2) at 1.40 eV. A still larger cell might move (0/−2) by up to as much again, either way.", "The level (+2/0) takes more than one electron at once (negative U), and there the charge +1 lies 0.17 eV higher. The level (0/−2) takes more than one electron at once (negative U), and there the charge −1 lies 0.15 eV higher.", "At a charge of +2, it has 2 Al at 2.41 to 2.54 Å, where Sb had 4 Al at 2.67 Å (of which 2 Al are now 3.24 to 3.50 Å away), and lies 0.4 Å off the site. At a charge of 0, it has 2 Al at 2.39 Å, where Sb had 4 Al at 2.67 Å (of which 2 Al are now 3.17 Å away), and lies 1.1 Å off the site, and 2 Al atoms have moved 0.8 Å off their sites. At a charge of −2, it has 1 Al at 2.18 Å, where Sb had 4 Al at 2.67 Å (of which 3 Al are now 2.91 to 2.97 Å away), and lies 1.5 Å off the site, and one Al atom has moved 1.6 Å towards the defect's site.", "At a charge of +1 the defect can capture a hole from the valence-band top, which frees 0.89 eV. The atoms then move, by 2.8 amu^½ Å in mass-weighted distance, and give 0.24 eV to phonons, so the emission peaks at 0.65 eV. Of that relaxation, 0.04 eV is the correction for the cell's size, mostly for the ions' polarisation beyond it. The motion and its forces are only those within the cell. By the forces that set off that motion, the phonons' mean energy is 24 meV, and so the Huang–Rhys factor is 10. That makes the band 0.18 eV wide at half its height in the cold, and 0.27 eV at 300 K. The two states' parabolas cross 0.43 eV up, which is the classical barrier to capture without light. Any error in HSE06's gap passes into these energies. This capture is at the level (+2/+1), 0.89 eV above the valence-band top and 0.86 eV below the conduction-band bottom. That isn't among the levels above, since the state at a charge of +1 misses being stable by 0.17 eV where it comes nearest. In that state, with one unpaired electron and 62% of the atoms' spin on two Al and one Cl, it has 2 Al at 2.43 to 2.50 Å, where Sb had 4 Al at 2.67 Å (of which 2 Al are now 3.14 Å away), and lies 0.5 Å off the site. Stiff modes rule the phonons' mean energy, so the Huang–Rhys factor is a lower bound. In our tests of an earlier version of this method in GaN, emission peaks were 0.15 to 0.9 eV too low, or 4 to 26% of its gap.", "With the Fermi level at the valence-band top, the formation energy is 10.38 eV at a charge of −4. By these runs that charge is never stable, and in a larger cell the defect may not keep it.", "Cl₂ is taken as no richer than at 1000 K and 1 bar, and all else is at 0 K.", "The chemical potentials rest on energies at 0 K in r²SCAN+rVV10, by our DFT code, of the elements, the host and any competing phases, each relaxed within its symmetry and searched for lower magnetic states in small cells. Those phases were picked from lists of known and predicted crystals by earlier calculations and learned potentials' estimates, so one may have been missed. Unmeasured cells that seem to be only the host with a little of the guest weren't counted."], "on HSE06": ["Our DFT code then relaxed the perfect cell and seven of the defect's structures in HSE06, on the same lattice but without dispersion forces. The perfect cell's atoms hardly moved. The valence-band top is the perfect cell's highest level, moved by HSE06's step from its k-point to the true top, and the gap of 1.8 eV is HSE06's by our DFT code.", "At each structure's end our DFT code searched for a lower electronic state, with the net spin free. The atoms were held in that search, so it can miss a state that is lower only once they have moved. For the states that count it found none more than 0.03 eV lower.", "With r²SCAN+rVV10, VASP also relaxed the states that are stable or nearly so in a larger supercell, of 128 atoms whose images lie 17.4 Å apart, and corrected them likewise. That changed their energies by +0.03 eV at +2, +0.14 eV at +1, −0.02 eV at 0, +0.21 eV at −1, +0.30 eV at −2 and +0.41 eV at −3. In that cell they and the perfect crystal were last relaxed with four k-points in place of one, which by itself changed their energies by up to 0.18 eV. HSE06 wasn't run in that cell, and its energies at those charges are given the same changes. A still larger cell might move a level by up to as much again, either way. Any other charge takes the change of the nearest one that was repeated.", "As the Fermi level rises through the gap, the defect's charge goes from +2 to 0, then −2. (+2/0) lies 0.73 eV above the valence-band top and 1.02 eV below the conduction-band bottom. It takes more than one electron at once (negative U), and there the charge +1 lies 0.22 eV higher. (0/−2) lies 1.52 eV above the valence-band top and 0.24 eV below the conduction-band bottom. It takes more than one electron at once (negative U), and there the charge −1 lies 0.20 eV higher.", "Counting from the valence-band top, the study from r²SCAN+rVV10's energies, in the same gap, has (+2/0) at 0.72 eV; (0/−2) at 1.56 eV.", "At a charge of +2, it has 2 Al at 2.42 to 2.54 Å, where Sb had 4 Al at 2.67 Å (of which 2 Al are now 3.30 to 3.52 Å away), and lies 0.4 Å off the site. At a charge of 0, it has 2 Al at 2.39 Å, where Sb had 4 Al at 2.67 Å (of which 2 Al are now 3.19 Å away), and lies 1.1 Å off the site, and 2 Al atoms have moved 0.8 Å off their sites. At a charge of −2, it has 1 Al at 2.18 Å, where Sb had 4 Al at 2.67 Å (of which 3 Al are now 2.92 to 2.98 Å away), and lies 1.5 Å off the site, and one Al atom has moved 1.6 Å towards the defect's site.", "The defect's own relaxation in HSE06 gained 0.01 eV at +2, 0.01 eV at +1, 0.00 eV at 0, 0.00 eV at −1, 0.01 eV at −2, 0.01 eV at −3 and 0.01 eV at −4.", "The following capture's numbers are only for information, and aren't settled, since one of its two states isn't counted as stable. At a charge of +1 the defect can capture a hole from the valence-band top, which frees 0.95 eV. The atoms then move, by 2.8 amu^½ Å in mass-weighted distance, and give 0.27 eV to phonons, so the emission peaks at 0.68 eV. Of that relaxation, 0.05 eV is the correction for the cell's size, mostly for the ions' polarisation beyond it. The motion and its forces are only those within the cell. By the forces that set off that motion, the phonons' mean energy is 23 meV, and so the Huang–Rhys factor is 11. That makes the band 0.19 eV wide at half its height in the cold, and 0.29 eV at 300 K. The two states' parabolas cross 0.43 eV up, which is the classical barrier to capture without light. Any error in HSE06's gap passes into these energies. This capture is at the level (+2/+1), 0.95 eV above the valence-band top and 0.81 eV below the conduction-band bottom. That isn't among the levels above, since the state at a charge of +1 misses being stable by 0.22 eV where it comes nearest. In that state, with one unpaired electron and 53% of the atoms' spin on two Al and one Cl, it has 2 Al at 2.43 to 2.50 Å, where Sb had 4 Al at 2.67 Å (of which 2 Al are now 3.17 Å away), and lies 0.5 Å off the site."], "on DD-RSH-CAM": ["Our DFT code then relaxed the perfect cell and seven of the defect's structures in DD-RSH-CAM, on the same lattice but without dispersion forces. The perfect cell's atoms hardly moved. The valence-band top is the perfect cell's highest level, moved by DD-RSH-CAM's step from its k-point to the true top, and the gap of 1.8 eV is DD-RSH-CAM's by our DFT code. DD-RSH-CAM's share of exact exchange falls from 100% at short range to 10% at long range, which is the inverse of the crystal's electronic permittivity, and is half way between at 0.4 Å.", "At each structure's end our DFT code searched for a lower electronic state, with the net spin free. The atoms were held in that search, so it can miss a state that is lower only once they have moved. For the states that count it found none more than 0.03 eV lower.", "With r²SCAN+rVV10, VASP also relaxed the states that are stable or nearly so in a larger supercell, of 128 atoms whose images lie 17.4 Å apart, and corrected them likewise. That changed their energies by +0.03 eV at +2, +0.14 eV at +1, −0.02 eV at 0, +0.21 eV at −1, +0.30 eV at −2 and +0.41 eV at −3. In that cell they and the perfect crystal were last relaxed with four k-points in place of one, which by itself changed their energies by up to 0.18 eV. DD-RSH-CAM wasn't run in that cell, and its energies at those charges are given the same changes. A still larger cell might move a level by up to as much again, either way. Any other charge takes the change of the nearest one that was repeated.", "As the Fermi level rises through the gap, the defect's charge goes from +2 to 0, then −2. (+2/0) lies 0.72 eV above the valence-band top and 1.07 eV below the conduction-band bottom. It takes more than one electron at once (negative U), and there the charge +1 lies 0.21 eV higher. (0/−2) lies 1.52 eV above the valence-band top and 0.27 eV below the conduction-band bottom. It takes more than one electron at once (negative U), and there the charge −1 lies 0.19 eV higher.", "Counting from the valence-band top, the study from r²SCAN+rVV10's energies, in HSE06's gap of 1.8 eV, has (+2/0) at 0.72 eV; (0/−2) at 1.56 eV. That puts (+2/0) 1.03 eV and (0/−2) 0.20 eV below HSE06's conduction-band bottom.", "At a charge of +2, it has 2 Al at 2.42 to 2.53 Å, where Sb had 4 Al at 2.67 Å (of which 2 Al are now 3.28 to 3.50 Å away), and lies 0.4 Å off the site. At a charge of 0, it has 2 Al at 2.39 Å, where Sb had 4 Al at 2.67 Å (of which 2 Al are now 3.18 Å away), and lies 1.1 Å off the site, and 2 Al atoms have moved 0.8 Å off their sites. At a charge of −2, it has 1 Al at 2.17 Å, where Sb had 4 Al at 2.67 Å (of which 3 Al are now 2.92 to 2.97 Å away), and lies 1.5 Å off the site, and one Al atom has moved 1.6 Å towards the defect's site.", "The defect's own relaxation in DD-RSH-CAM gained 0.01 eV at +2, 0.00 eV at +1, 0.00 eV at 0, 0.00 eV at −1, 0.01 eV at −2, 0.01 eV at −3 and 0.01 eV at −4.", "The following capture's numbers are only for information, and aren't settled, since one of its two states isn't counted as stable. At a charge of +1 the defect can capture a hole from the valence-band top, which frees 0.93 eV. The atoms then move, by 2.8 amu^½ Å in mass-weighted distance, and give 0.26 eV to phonons, so the emission peaks at 0.67 eV. Of that relaxation, 0.04 eV is the correction for the cell's size, mostly for the ions' polarisation beyond it. The motion and its forces are only those within the cell. By the forces that set off that motion, the phonons' mean energy is 23 meV, and so the Huang–Rhys factor is 11. That makes the band 0.18 eV wide at half its height in the cold, and 0.28 eV at 300 K. The two states' parabolas cross 0.43 eV up, which is the classical barrier to capture without light. Any error in DD-RSH-CAM's gap passes into these energies. This capture is at the level (+2/+1), 0.93 eV above the valence-band top and 0.86 eV below the conduction-band bottom. That isn't among the levels above, since the state at a charge of +1 misses being stable by 0.21 eV where it comes nearest. In that state, with one unpaired electron and 52% of the atoms' spin on two Al and one Cl, it has 2 Al at 2.43 to 2.50 Å, where Sb had 4 Al at 2.67 Å (of which 2 Al are now 3.14 Å away), and lies 0.5 Å off the site."]}, "run_times": ["HSE06 single point, with a search for lower states, in our DFT code, 2 runs (54 atoms): 10 to 16 s each on one H200.", "HSE06 relaxation, with a search for lower states, in our DFT code, 8 runs (54 atoms): 9 to 22 s each on one H200.", "HSE06 band edges of the host in our DFT code (2 atoms): 7 s on 16 vCPUs (AMD EPYC).", "DD-RSH-CAM single point, with a search for lower states, in our DFT code, 2 runs (54 atoms): 11 to 20 s each on one H200.", "DD-RSH-CAM relaxation, with a search for lower states, in our DFT code, 8 runs (54 atoms): 15 to 24 s each on one H200.", "DD-RSH-CAM band edges of the host in our DFT code (2 atoms): 8 s on 16 vCPUs (AMD EPYC).", "HSE06 single point of a reference in our DFT code, 2 runs (2 atoms): 5 to 23 s each on 8 vCPUs (AMD EPYC).", "r²SCAN+rVV10 single point, with a search for lower states, in our DFT code, 4 runs (54 atoms): 72 to 103 s each on 8 vCPUs (Intel Xeon).", "r²SCAN+rVV10 single point of a reference in our DFT code, 2 runs (2 atoms): 5 s each on 8 vCPUs (Intel Xeon).", "G₀W₀ of the host in our DFT code (2 atoms): 7 s on 16 vCPUs (Intel Xeon).", "G₀W₀ of a doped supercell in our DFT code, 2 runs (54 atoms): 72 to 73 s each on 16 vCPUs (AMD EPYC)."]}